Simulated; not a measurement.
{"series": "Ions by the loss of Cl from MCl2(NHMe2), in the gas", "what_changes": "the central atom, M", "about": "These values are gathered from the members' own records, and the series may have further members that aren't given here. A pair of members is compared in the methods that have both. The methods disagree on it if two put it in opposite orders, each by more than any stated margin, and it's otherwise too close to tell if one is within that margin. Signs are counted likewise. A percentage is null where the mean size is within the margin. Agreement between methods doesn't show that they're right.", "quantities": [{"quantity": "the threshold at 0 K of dissociative attachment, with the electron on what is lost, in eV"}, {"quantity": "the threshold at 0 K of dissociative ionisation, in eV", "methods_and_checks": ["A threshold is the least energy that an electron has to bring for the parts at rest, with no barrier or resonance calculated, and a negative one means that the step gives out energy. Single points in PySCF, in a triple-zeta basis with diffuse functions (quadruple zeta for CCSD(T)), on ωB97X-D3(BJ) structures, with a shared spin–orbit shift and, unless the value is vertical, zero-point energy. A member may never have been made. Each ion has the lowest form that any start reached. Other isomers weren't searched for, and may lie lower. The check that follows covers only the members that are marked as within it. On 16 measured thresholds of dissociative ionisation (of halomethanes, three hydrides and three carbonyls), ωB97M-V is off by a mean of 0.25 eV (2.1%), which passes the limit of 3% that was set beforehand, as do its trends."], "members": [{"member": "e⁻ + CoCl2(NHMe2) → CoCl(NHMe2)⁺ + Cl + 2 e⁻", "ωB97M-V": 10.87, "PBE0-D3(BJ)": 10.79, "r²SCAN-D4": 10.94, "B2GP-PLYP-D3(BJ)": 10.75, "CCSD(T)": 10.86}, {"member": "e⁻ + NiCl2(NHMe2) → NiCl(NHMe2)⁺ + Cl + 2 e⁻", "note": "In r²SCAN-D4, NiCl(NHMe2)⁺ slid away from the electronic state that it started in.", "ωB97M-V": 10.97, "PBE0-D3(BJ)": 10.91, "r²SCAN-D4": 11.0, "B2GP-PLYP-D3(BJ)": 10.89, "CCSD(T)": 10.99}, {"member": "e⁻ + ZnCl2(NHMe2) → ZnCl(NHMe2)⁺ + Cl + 2 e⁻", "ωB97M-V": 10.51, "PBE0-D3(BJ)": 10.47, "r²SCAN-D4": 10.56, "B2GP-PLYP-D3(BJ)": 10.42, "CCSD(T)": 10.49}, {"member": "e⁻ + SiCl2(NHMe2) → SiCl(NHMe2)⁺ + Cl + 2 e⁻", "ωB97M-V": 10.33, "PBE0-D3(BJ)": 10.41, "r²SCAN-D4": 10.46, "B2GP-PLYP-D3(BJ)": 10.27, "CCSD(T)": 10.33}, {"member": "e⁻ + GeCl2(NHMe2) → GeCl(NHMe2)⁺ + Cl + 2 e⁻", "ωB97M-V": 10.21, "PBE0-D3(BJ)": 10.23, "r²SCAN-D4": 10.32, "B2GP-PLYP-D3(BJ)": 10.15, "CCSD(T)": 10.21}, {"member": "e⁻ + SnCl2(NHMe2) → SnCl(NHMe2)⁺ + Cl + 2 e⁻", "ωB97M-V": 10.17, "PBE0-D3(BJ)": 10.14, "r²SCAN-D4": 10.24, "B2GP-PLYP-D3(BJ)": 10.08, "CCSD(T)": 10.15}], "agreement": {"margin": 0.05, "all methods": {"on_each_member's_sign": {"agree": 6, "disagree": 0}, "on_each_pair's_order": {"agree": 14, "disagree": 0, "too_close_to_tell": 1}}, "PBE0-D3(BJ) against ωB97M-V": {"on_each_member's_sign": {"agree": 6, "disagree": 0}, "on_each_pair's_order": {"agree": 14, "disagree": 0, "too_close_to_tell": 1}, "mean_difference": -0.0183, "mean_absolute_difference_as_percent_of_the_mean_size": 0.5, "mean_absolute_difference_in_changes_between_members_as_percent_of_their_mean_size": 17.0}, "r²SCAN-D4 against ωB97M-V": {"on_each_member's_sign": {"agree": 6, "disagree": 0}, "on_each_pair's_order": {"agree": 14, "disagree": 0, "too_close_to_tell": 1}, "mean_difference": 0.0767, "mean_absolute_difference_as_percent_of_the_mean_size": 0.7, "mean_absolute_difference_in_changes_between_members_as_percent_of_their_mean_size": 11.0}, "B2GP-PLYP-D3(BJ) against ωB97M-V": {"on_each_member's_sign": {"agree": 6, "disagree": 0}, "on_each_pair's_order": {"agree": 14, "disagree": 0, "too_close_to_tell": 1}, "mean_difference": -0.0833, "mean_absolute_difference_as_percent_of_the_mean_size": 0.8, "mean_absolute_difference_in_changes_between_members_as_percent_of_their_mean_size": 6.5}, "CCSD(T) against ωB97M-V": {"on_each_member's_sign": {"agree": 6, "disagree": 0}, "on_each_pair's_order": {"agree": 14, "disagree": 0, "too_close_to_tell": 1}, "mean_difference": -0.005, "mean_absolute_difference_as_percent_of_the_mean_size": 0.1, "mean_absolute_difference_in_changes_between_members_as_percent_of_their_mean_size": 4.4}}}, {"quantity": "the threshold at 0 K of dissociative attachment, with the electron on what remains, in eV"}]}